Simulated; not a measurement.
{"formula": "CaBi2O6", "space_group": "P4_2/mnm", "property": "surface energy and work function", "of": {"face": "(1 0 1)", "termination": "half a plane of O, with half a plane of Ca at 0.11 Å, half a plane of O at 0.21 Å and BiO at 1.57 Å beneath it as cut"}, "method": {"name": "r²SCAN on a slab", "program": "dft", "known_error": "In our r²SCAN tests, work functions were 0.2 eV too low on average and up to 0.7 (37 faces of 16 crystals), and five elements' mean surface energies within 21% of measurement; compounds' are untested."}, "notes": ["The surface stress is rough: in our test on one face of a metal, it went from 0.8 to 1.9 N/m with the mesh and the thickness.", "The cut isn't flat, but goes round some atoms.", "The slab is bare and stoichiometric. A learned potential (PET-OMat) chose its cut and starting positions, from which r²SCAN relaxed it. A reconstruction may have been missed, and no other thickness was tried.", "The values leave out spin–orbit coupling.", "The remaining notes are on the crystal's structure and ground state.", "The ground state's two gaps alone don't show whether spin–orbit coupling has inverted the bands."], "caution": "Some of these results are doubtful; see the notes after them.", "values": {"surface_energy_J_per_m2": 1.03, "work_function_eV": null, "tensile_surface_stress_averaged_over_directions_N_per_m": 0.3, "outer_atoms_move_out_from_slab_middle_A": {"O": 0.03}}, "structure": {"cell": {"a": 5.013, "c": 10.111}, "sites": [["Ca", "2a", 0, 0, 0], ["Bi", "4e", 0, 0, 0.3328], ["O", "4f", 0.3178, 0.3178, 0], ["O", "8j", 0.2979, 0.2979, 0.3214]], "relaxed_in": "r²SCAN", "starting_structure": "a guess, made by putting other elements into another crystal's structure, and relaxing or resizing it with learned potentials", "slab": {"atoms": 54, "thickness_A": 13.5, "surface_cell": {"a": 5.01, "b": 11.29, "gamma": 90.0}}}, "ground_state": {"method": "r²SCAN", "program": "dft", "energy_above_hull_meV_per_atom": 55, "magnetic_order": "none"}, "notes_on_the_results": {"notes": ["The crystal has next to no gap, but the slab has one of 0.52 eV, and its Fermi level is taken at the middle of that. So its levels are unreliable, and aren't given as values.", "The cut breaks 7.1 Bi–O (2.12 Å) and 7.1 Ca–O (2.25 to 2.30 Å) bonds per nm², for the two new faces together.", "Another cut of this face gives 1.02 J/m².", "The remaining notes are on the crystal's structure and ground state.", "Another structure of this formula, one built by analogy with a form of SrBi₂O₆, in space group P-31m, lies 27 meV per atom below the crystal.", "In r²SCAN, a gap as narrow as this crystal's is often half the real one, or less."]}, "run_times": {"this_property": ["The learned potential PET-OMat, first guess at the structure, which DFT may not use (18 atoms): 10 s on 4 vCPUs (AMD EPYC).", "The learned potential PET-OMat, screening and relaxations of candidate slabs, 3 runs (at most 112 atoms): from 2.2 min (1 face) to 9.8 min (13 faces) on 16 vCPUs (AMD EPYC), summing to 15 min.", "r²SCAN relaxation in a fixed cell, 4 runs (32 k-points, cell with vacuum): from 72 s (54 atoms, 9 steps) to 4.3 min (72 atoms, 9 steps) on 16 vCPUs, summing to 10 min.", "r²SCAN single point, 7 runs: from 40 s (18 atoms, 858 k-points) to 4.9 min (72 atoms, 66 k-points, cell with vacuum) on 16 vCPUs (Intel Xeon), summing to 13 min.", "r²SCAN single point with band energies, 2 runs (54 atoms, 55 k-points, bands at 18 k-points, cell with vacuum): 46 s to 2.2 min each on 16 vCPUs.", "Together these used 11 vCPU-hours.", "These runs were for 4 cuts of its faces together."]}}